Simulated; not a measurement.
{"formula": "Cu2C3S3", "space_group": "P-1", "property": "surface energy and work function", "of": {"face": "(1 0 0)", "termination": "half a plane of Cu, with S at 0.17 Å beneath it as cut"}, "method": {"name": "r²SCAN on a slab", "program": "dft", "known_error": "In our r²SCAN tests, work functions were 0.2 eV too low on average and up to 0.7 (37 faces of 16 crystals), and five elements' mean surface energies within 21% of measurement; compounds' are untested."}, "notes": ["The surface stress is rough: in our test on one face of a metal, it went from 0.8 to 1.9 N/m with the mesh and the thickness.", "The cut leaves half of one plane on each side, and a face that ends in a whole plane can have very different values.", "The cut breaks 6.5 Cu–S (2.24 to 2.36 Å) and 1.6 Cu–Cu (2.65 Å) bonds per nm², besides 3.3 Cu–S (3.04 Å) contacts, for the two new faces together.", "The slab is bare and stoichiometric. A learned potential (PET-OMat) chose its cut and starting positions, from which r²SCAN relaxed it, with its middle held. A reconstruction may have been missed, and no other thickness was tried.", "The remaining notes are on the crystal's structure and ground state.", "r²SCAN puts Cu's and Ag's filled d levels too high, so such a compound's gap is typically 0.6 to 1.1 eV too narrow, and can close."], "caution": "Some of these results are doubtful; see the notes after them.", "values": {"surface_energy_J_per_m2": 0.29, "work_function_eV": 5.36, "tensile_surface_stress_averaged_over_directions_N_per_m": 0.4, "outer_atoms_move_out_from_slab_middle_A": {"Cu": -1.32}}, "structure": {"cell": {"a": 3.878, "b": 8.24, "c": 8.318, "alpha": 63.42, "beta": 83.74, "gamma": 83.48}, "sites": [["Cu", "1a", 0, 0, 0], ["Cu", "1f", 0.5, 0, 0.5], ["Cu", "2i", 0.2037, 0.6289, 0.4761], ["C", "2i", 0.306, 0.5927, 0.09], ["C", "2i", 0.3808, 0.6832, 0.9039], ["C", "2i", 0.4288, 0.4109, 0.1848], ["S", "2i", 0.0436, 0.7063, 0.1981], ["S", "2i", 0.2358, 0.9118, 0.7845], ["S", "2i", 0.3563, 0.2994, 0.4208]], "relaxed_in": "r²SCAN", "starting_structure": "a calculated one from the Open Quantum Materials Database", "slab": {"atoms": 96, "thickness_A": 11.5, "surface_cell": {"a": 8.32, "b": 14.77, "gamma": 86.3}}}, "ground_state": {"method": "r²SCAN", "program": "dft", "energy_above_hull_meV_per_atom": 177, "magnetic_order": "none"}, "notes_on_the_results": {"notes": ["Relaxing moves Cu atoms by up to 1.4 Å, so the values are of a face that has rearranged, and may no longer end as it was cut.", "The atoms of so soft a crystal can stay where the learned potential left them, with forces under the limit, so the outer atoms' moves are unsure.", "Another cut of this face gives 0.3 J/m², as the mean of its two sides."]}, "run_times": {"this_property": ["The learned potential PET-OMat, first guess at the structure, which DFT may not use (16 atoms): 12 s on 4 vCPUs (AMD EPYC).", "The learned potential PET-OMat, screening and relaxations of candidate slabs, 3 runs (at most 112 atoms): from 3.9 min (1 face) to 11 min (12 faces) on 16 vCPUs, summing to 19 min.", "r²SCAN relaxation in a fixed cell, 5 runs (cell with vacuum): from 56 s (48 atoms, 25 k-points, 6 steps) to 2.2 min (96 atoms, 15 k-points, 6 steps) on 16 vCPUs (AMD EPYC), summing to 8.1 min.", "r²SCAN single point, 10 runs: from 32 s (16 atoms, 931 k-points) to 1.9 min (96 atoms, 28 k-points, cell with vacuum) on 16 vCPUs (AMD EPYC), summing to 12 min.", "Together these used 10 vCPU-hours.", "These runs were for 5 cuts of its faces together."]}}